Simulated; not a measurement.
{"property": "core-level binding energies and their shifts (XPS)", "surface": "Ru(0001), with a quarter layer of O in hcp hollows (2×2)", "species": "Hf(NEtMe)4 (tetrakis(ethylmethylamido)hafnium), adsorbed whole. Its Hf is bonded to 1 O of the surface; 2 of its N are each bonded to 1 Ru of the surface; 2 of its H are each bonded to 1 Ru of the surface.", "structure_from": "r²SCAN+rVV10 in our DFT code relaxed it, after a search with a learned potential. It's a structure in which the adsorbate stays whole, but not the lowest. In that functional it lies at -2.91 eV from the clean slab and the free adsorbate.", "series": ["Core levels after adsorption of compounds of Hf on Ru(0001), with a quarter layer of O in hcp hollows (2×2), changing the ligands", "Core levels after adsorption of Hf(NEtMe)4 on metals with adsorbed O, changing the metal, with its usual cover of O", "Core levels after adsorption of Hf(NEtMe)4 on the metals, nitrides and oxides that meet in selective deposition, changing the surface", "Core levels after adsorption of Hf(NEtMe)4 on Ru(0001), changing how the surface is ended"], "slab": "The slab was cut from the bulk crystal, with 4 atomic layers. The lowest 2 are held at the bulk's places. Its pattern was then repeated in a wider cell. Here its cell has 112 Ru, 7 O, Hf, 12 C, 4 N and 32 H in all, on 1.76 nm², which makes 0.57 of the added species per nm².", "definition": "A binding energy is the energy that takes one electron out of that atom's core shell, with the other electrons relaxed and the nuclei held, as in the main line of an X-ray photoelectron spectrum (XPS). It counts from the Fermi level. For a shift from a gas, the clean face's work function is added. A shift is this line less the other, so that a positive one is a higher binding energy. Its initial-state part is the change in the depth of the shell's Kohn–Sham level without a hole, and its final-state part is the rest, which is negative where the hole is better screened. Satellites, multiplets and vibrations are left out.", "method": "Plane-wave PAW DFT in VASP 6.6.1, in r²SCAN, RPBE and PBEsol, all on that one structure, with a cutoff of 450 eV, real-space projectors, Gaussian smearing of 0.15 eV, a shifted 3×3 mesh, and the Coulomb kernel cut off across the vacuum. The PAW files are Ru, O, Hf_sv_GW, C, N_GW and H. Each energy is the difference of two self-consistent total energies, with and without the hole (ΔSCF). The hole is spherical and has no spin, and the rest of the core is frozen. The runs have no spin. The electron goes to the Fermi level. Our own classical correction, for a charge and its mirror image with the calculated dipole, takes out the repulsion of the hole's periodic images. Charges are Bader's, from critic2, and count the hole's own. They're only a rough guide to a shift, since a hole makes its atom's basin swell, and the border between two atoms of one element moves easily. So a species' gain of Bader electrons overstates what the hole draws from the slab, most of all where its atom is bonded to the surface. A bond here is a distance within about 0.4 Å of the sum of two covalent radii.", "scale": "The calculation gives only differences, so each functional is made to match one measured line of each element, which no shift depends on: Hf 4f7/2 at 14.2 eV from the Fermi level in hafnium (as given by the X-Ray Data Booklet); N 1s at 405.52 eV in NH3 gas (as given by Jana and Herbert, 2023); C 1s at 290.84 eV in CH4 gas (as given by Wang and Chong, 2025); Ru 3d5/2 at 280 eV from the Fermi level in ruthenium (as given by the X-Ray Data Booklet); O 1s at 539.9 eV in H2O gas (as given by Ozaki et al., 2016).", "known_errors": "Our lab check was on faces of metals, clean and with atoms or small molecules. r²SCAN missed 19 measured shifts of the substrate's own top atoms by 0.07 eV on average, or 20% of their mean size (RPBE by 0.06 eV and PBEsol by 0.06 eV), and by 0.1 at most, and had the right sign in 15 of the 15 of 0.2 eV or more. It missed 34 binding energies by 0.20 eV on average, or 0.05% (RPBE by 0.26 eV and PBEsol by 0.27 eV), and by 0.7 at most. In a change of those from one species or surface to another it missed by 0.29 eV, or 23% of the changes' mean size. That met our own marks. It had no case like this one, with such a species on this sort of substrate, so these values' errors may be larger. A transition metal's own line in a compound is less sure: r²SCAN missed 6 measured shifts of Ti, Cr, Fe and Co between gases by 0.45 eV on average, or 18% (HSE06 by 0.30 eV). The scale of Hf is set in a metallic crystal, and carries over to other materials less well. On such scales r²SCAN's binding energies of gases were off from measurements by -0.1 to +0.1 eV for Sn, -1.2 to -0.3 eV for Ti, -1.1 to -0.3 eV for Cr, +0.3 to +0.4 eV for Fe and +0.2 to +0.9 eV for Co (at most 0.3%), and no other element was tested. A distance between such a line and another element's has that error too, and shifts between like compounds should be surer. On the molecules by which we chose the PAW files, r²SCAN's shifts differed on average from those of all-electron PySCF, whose whole core relaxes, by 0.04 eV for Hf (2%; 3 molecules; 0.25 eV in the final-state part alone), 0.04 eV for N (1%; 8 molecules; 0.02 eV in the final-state part alone), 0.05 eV for C (1%; 10 molecules; 0.03 eV in the final-state part alone), 0.34 eV for Ru (5%; 3 molecules; 0.07 eV in the final-state part alone) and 0.03 eV for O (2%; 8 molecules; 0.05 eV in the final-state part alone). In tests on Al, Cu or Ru, a line moved by 0.02 eV on average and 0.07 at most with the holes twice as far apart, at the same coverage (6 holes, in PBEsol); by 0.01 eV on average and 0.02 at most with a finer k-mesh (6 holes, in PBEsol); by 0.04 eV on average and 0.14 at most with a cutoff of 600 eV and exact projectors (6 holes, in r²SCAN). At the top of a tall species the holes' distance moved one by 0.11 eV. No thicker slab of a metal was tested. No shift of a surface species from a free molecule was checked against measurements, and such a one also has the error of the face's vacuum level. The lines are for this coverage, and include the field of the species in the other cells. In three PBEsol tests outside metals, a quarter of the coverage moved a line by 0.14 to 0.37 eV, or 14 to 27% of the species' change to the vacuum level. A line also depends on its structure: bonds 0.02 Å shorter moved one molecule's Hf 4f by 0.22 eV.", "substrate": {"about": "Its own lines are of a hole in a supercell of 96 atoms of the bulk crystal, at the slab's calculated lattice. The scales' crystals have lattices of their own, so even a pure metal's line can differ a little from the one that sets its scale.", "binding_energy_eV": {"Ru 3d5/2": {"r²SCAN": 279.99, "RPBE": 280.0, "PBEsol": 279.99}}, "clean_face's_work_function_eV": {"r²SCAN": 5.21, "RPBE": 5.02, "PBEsol": 5.3}, "work_function_with_the_species_in_r²SCAN_eV": 3.69}, "lines": [{"line": "Hf 4f7/2", "atom": "Hf1", "which_is": "Hf in Hf(NEtMe)4, bonded to 4 N, and to O of the surface", "atoms_like_it_with_itself": 1, "bond_lengths_ang": {"N": [2.03, 2.03, 2.22, 2.24], "surface O": [2.1]}, "height_over_the_clean_face's_outermost_heavy_atom_ang": 2.0, "binding_energy_eV": {"r²SCAN": 15.67, "RPBE": 15.53, "PBEsol": 15.35}, "shifts": [{"from": "free Hf(NEtMe)4's Hf bonded to 4 N", "eV": {"r²SCAN": 0.75, "RPBE": 0.62, "PBEsol": 0.8}, "initial-state_part_in_r²SCAN_eV": 2.42, "final-state_part_in_r²SCAN_eV": -1.67}], "in_r²SCAN": {"bader_charge_without_and_with_the_hole_e": [2.39, 2.35], "species'_gain_of_bader_electrons_with_the_hole": 0.73, "correction_for_the_hole's_images_already_included_eV": -0.02}}, {"line": "N 1s", "atom": "N2", "which_is": "N in Hf(NEtMe)4, bonded to 2 C and Hf, and to Ru of the surface", "atoms_like_it_with_itself": 2, "bond_lengths_ang": {"C": [1.47, 1.48], "Hf": [2.24], "surface Ru": [2.28]}, "height_over_the_clean_face's_outermost_heavy_atom_ang": 1.4, "binding_energy_eV": {"r²SCAN": 397.92, "RPBE": 397.98, "PBEsol": 398.12}, "shifts": [{"from": "free Hf(NEtMe)4's N bonded to 2 C and Hf", "eV": {"r²SCAN": 0.38, "RPBE": 0.31, "PBEsol": 0.49}, "initial-state_part_in_r²SCAN_eV": 2.67, "final-state_part_in_r²SCAN_eV": -2.29}], "in_r²SCAN": {"bader_charge_without_and_with_the_hole_e": [-1.18, -1.18], "species'_gain_of_bader_electrons_with_the_hole": 0.57, "range_of_the_like_atoms'_initial-state_shifts_from_this_one_eV": [0.0, 0.17], "correction_for_the_hole's_images_already_included_eV": -0.02}}, {"line": "C 1s", "atom": "C3", "which_is": "C in Hf(NEtMe)4, bonded to 2 H, N and C", "atoms_like_it_with_itself": 3, "bond_lengths_ang": {"H": [1.1, 1.1], "N": [1.46], "C": [1.53]}, "height_over_the_clean_face's_outermost_heavy_atom_ang": 4.1, "doubt": "With a hole in every cell the work function is under 2 eV, so the species probably draws too many electrons. In one such test, putting the holes twice as far apart cut those by 30%, and the line by 0.11 eV. The hole draws much of an electron from the slab, although it lies over 4 Å above the surface. That state may be weak in a spectrum, whose main line would then lie higher.", "binding_energy_eV": {"r²SCAN": 286.1, "RPBE": 286.12, "PBEsol": 286.07}, "shifts": [{"from": "free Hf(NEtMe)4's C bonded to 2 H, N and C", "eV": {"r²SCAN": 0.48, "RPBE": 0.4, "PBEsol": 0.53}, "initial-state_part_in_r²SCAN_eV": 1.77, "final-state_part_in_r²SCAN_eV": -1.29}], "in_r²SCAN": {"bader_charge_without_and_with_the_hole_e": [0.41, -0.72], "species'_gain_of_bader_electrons_with_the_hole": 0.46, "range_of_the_like_atoms'_initial-state_shifts_from_this_one_eV": [-0.06, 0.04], "correction_for_the_hole's_images_already_included_eV": -0.17}}, {"line": "C 1s", "atom": "C4", "which_is": "C in Hf(NEtMe)4, bonded to 2 H, N and C", "atoms_like_it_with_itself": 1, "bond_lengths_ang": {"H": [1.09, 1.14], "N": [1.47], "C": [1.52]}, "height_over_the_clean_face's_outermost_heavy_atom_ang": 1.4, "binding_energy_eV": {"r²SCAN": 285.42, "RPBE": 285.4, "PBEsol": 285.4}, "shifts": [{"from": "free Hf(NEtMe)4's C bonded to 2 H, N and C", "eV": {"r²SCAN": -0.16, "RPBE": -0.29, "PBEsol": -0.11}, "initial-state_part_in_r²SCAN_eV": 2.38, "final-state_part_in_r²SCAN_eV": -2.54}], "in_r²SCAN": {"bader_charge_without_and_with_the_hole_e": [0.31, -0.74], "species'_gain_of_bader_electrons_with_the_hole": 0.51, "correction_for_the_hole's_images_already_included_eV": -0.02}}, {"line": "N 1s", "atom": "N5", "which_is": "N in Hf(NEtMe)4, bonded to 2 C and Hf", "atoms_like_it_with_itself": 2, "bond_lengths_ang": {"C": [1.44, 1.46], "Hf": [2.03]}, "height_over_the_clean_face's_outermost_heavy_atom_ang": 2.7, "binding_energy_eV": {"r²SCAN": 397.86, "RPBE": 397.88, "PBEsol": 398.0}, "shifts": [{"from": "free Hf(NEtMe)4's N bonded to 2 C and Hf", "eV": {"r²SCAN": 0.31, "RPBE": 0.21, "PBEsol": 0.36}, "initial-state_part_in_r²SCAN_eV": 1.79, "final-state_part_in_r²SCAN_eV": -1.48}], "in_r²SCAN": {"bader_charge_without_and_with_the_hole_e": [-1.31, -1.2], "species'_gain_of_bader_electrons_with_the_hole": 0.49, "range_of_the_like_atoms'_initial-state_shifts_from_this_one_eV": [0.0, 0.29], "correction_for_the_hole's_images_already_included_eV": -0.08}}, {"line": "C 1s", "atom": "C6", "which_is": "C in Hf(NEtMe)4, bonded to 3 H and N", "atoms_like_it_with_itself": 3, "bond_lengths_ang": {"H": [1.09, 1.1, 1.1], "N": [1.47]}, "height_over_the_clean_face's_outermost_heavy_atom_ang": 1.8, "binding_energy_eV": {"r²SCAN": 285.13, "RPBE": 285.13, "PBEsol": 285.06}, "shifts": [{"from": "free Hf(NEtMe)4's C bonded to 3 H and N (the mean of 4 such atoms, at 290.79 eV in r²SCAN, which lie from 290.73 to 290.92)", "eV": {"r²SCAN": -0.45, "RPBE": -0.55, "PBEsol": -0.4}, "initial-state_part_in_r²SCAN_eV": 1.46, "final-state_part_in_r²SCAN_eV": -1.91}], "in_r²SCAN": {"bader_charge_without_and_with_the_hole_e": [0.28, -0.8], "species'_gain_of_bader_electrons_with_the_hole": 0.45, "range_of_the_like_atoms'_initial-state_shifts_from_this_one_eV": [-0.09, 0.08], "correction_for_the_hole's_images_already_included_eV": -0.03}}, {"line": "C 1s", "atom": "C7", "which_is": "C in Hf(NEtMe)4, bonded to 3 H and N", "atoms_like_it_with_itself": 1, "bond_lengths_ang": {"H": [1.1, 1.1, 1.1], "N": [1.46]}, "height_over_the_clean_face's_outermost_heavy_atom_ang": 4.7, "doubt": "With a hole in every cell the work function is under 2 eV, so the species probably draws too many electrons. In one such test, putting the holes twice as far apart cut those by 30%, and the line by 0.11 eV. The hole draws much of an electron from the slab, although it lies over 4 Å above the surface. That state may be weak in a spectrum, whose main line would then lie higher.", "binding_energy_eV": {"r²SCAN": 286.31, "RPBE": 286.32, "PBEsol": 286.25}, "shifts": [{"from": "free Hf(NEtMe)4's C bonded to 3 H and N (the mean of 4 such atoms, at 290.79 eV in r²SCAN, which lie from 290.73 to 290.92)", "eV": {"r²SCAN": 0.74, "RPBE": 0.65, "PBEsol": 0.79}, "initial-state_part_in_r²SCAN_eV": 1.92, "final-state_part_in_r²SCAN_eV": -1.18}], "in_r²SCAN": {"bader_charge_without_and_with_the_hole_e": [0.34, -0.77], "species'_gain_of_bader_electrons_with_the_hole": 0.52, "correction_for_the_hole's_images_already_included_eV": -0.18}}, {"line": "C 1s", "atom": "C8", "which_is": "C in Hf(NEtMe)4, bonded to 3 H and C", "atoms_like_it_with_itself": 3, "bond_lengths_ang": {"H": [1.09, 1.09, 1.09], "C": [1.53]}, "height_over_the_clean_face's_outermost_heavy_atom_ang": 5.0, "doubt": "With a hole in every cell the work function is under 2 eV, so the species probably draws too many electrons. In one such test, putting the holes twice as far apart cut those by 30%, and the line by 0.11 eV. The hole draws much of an electron from the slab, although it lies over 4 Å above the surface. That state may be weak in a spectrum, whose main line would then lie higher.", "binding_energy_eV": {"r²SCAN": 285.68, "RPBE": 285.68, "PBEsol": 285.64}, "shifts": [{"from": "free Hf(NEtMe)4's C bonded to 3 H and C", "eV": {"r²SCAN": 0.79, "RPBE": 0.64, "PBEsol": 0.83}, "initial-state_part_in_r²SCAN_eV": 1.7, "final-state_part_in_r²SCAN_eV": -0.91}], "in_r²SCAN": {"bader_charge_without_and_with_the_hole_e": [-0.03, -1.12], "species'_gain_of_bader_electrons_with_the_hole": 0.52, "range_of_the_like_atoms'_initial-state_shifts_from_this_one_eV": [-0.04, 0.12], "correction_for_the_hole's_images_already_included_eV": -0.19}}, {"line": "C 1s", "atom": "C9", "which_is": "C in Hf(NEtMe)4, bonded to 3 H and C", "atoms_like_it_with_itself": 1, "bond_lengths_ang": {"H": [1.09, 1.09, 1.13], "C": [1.51]}, "height_over_the_clean_face's_outermost_heavy_atom_ang": 1.5, "binding_energy_eV": {"r²SCAN": 284.57, "RPBE": 284.56, "PBEsol": 284.52}, "shifts": [{"from": "free Hf(NEtMe)4's C bonded to 3 H and C", "eV": {"r²SCAN": -0.32, "RPBE": -0.47, "PBEsol": -0.28}, "initial-state_part_in_r²SCAN_eV": 2.19, "final-state_part_in_r²SCAN_eV": -2.51}], "in_r²SCAN": {"bader_charge_without_and_with_the_hole_e": [-0.06, -1.12], "species'_gain_of_bader_electrons_with_the_hole": 0.46, "correction_for_the_hole's_images_already_included_eV": -0.02}}, {"line": "Ru 3d5/2", "atom": "Ru10", "which_is": "surface Ru bonded to O and 9 Ru, and to N of the species", "atoms_like_it_with_itself": 2, "bond_lengths_ang": {"O": [2.1], "Ru": "2.53 to 3.05", "species N": [2.26]}, "height_over_the_clean_face's_outermost_heavy_atom_ang": -0.9, "binding_energy_eV": {"r²SCAN": 280.13, "RPBE": 280.12, "PBEsol": 280.14}, "shifts": [{"from": "the substrate's own line", "eV": {"r²SCAN": 0.14, "RPBE": 0.12, "PBEsol": 0.14}, "initial-state_part_in_r²SCAN_eV": 0.14, "final-state_part_in_r²SCAN_eV": 0.0}], "in_r²SCAN": {"bader_charge_without_and_with_the_hole_e": [0.28, -0.01], "correction_for_the_hole's_images_already_included_eV": 0.0}}, {"line": "O 1s", "atom": "O11", "which_is": "surface O bonded to 3 Ru, and to Hf of the species", "atoms_like_it_with_itself": 1, "bond_lengths_ang": {"Ru": [1.99, 2.08, 2.1], "species Hf": [2.1]}, "height_over_the_clean_face's_outermost_heavy_atom_ang": 0.1, "binding_energy_eV": {"r²SCAN": 530.75, "RPBE": 530.81, "PBEsol": 531.06}, "in_r²SCAN": {"bader_charge_without_and_with_the_hole_e": [-1.07, -0.75], "correction_for_the_hole's_images_already_included_eV": 0.0}}, {"line": "Ru 3d5/2", "atom": "Ru12", "which_is": "surface Ru bonded to H and 9 Ru", "atoms_like_it_with_itself": 2, "bond_lengths_ang": {"H": [1.94], "Ru": "2.56 to 2.75"}, "height_over_the_clean_face's_outermost_heavy_atom_ang": -1.2, "binding_energy_eV": {"r²SCAN": 279.54, "RPBE": 279.57, "PBEsol": 279.6}, "shifts": [{"from": "the substrate's own line", "eV": {"r²SCAN": -0.46, "RPBE": -0.43, "PBEsol": -0.4}, "initial-state_part_in_r²SCAN_eV": -0.42, "final-state_part_in_r²SCAN_eV": -0.04}], "in_r²SCAN": {"bader_charge_without_and_with_the_hole_e": [0.01, -0.27], "correction_for_the_hole's_images_already_included_eV": 0.0}}], "agreement_of_the_functionals": {"shifts_whose_sign_they_agree_on": 11, "shifts_whose_sign_they_disagree_on": 0, "their_mean_span": "0.14 eV, or 32% of the shifts' mean size"}, "clean_face's_top_atoms'_binding_energies_in_r²SCAN_eV": ["O bonded to 3 Ru, 0.0 Å deep: 530.12", "Ru bonded to O and 9 Ru, 1.1 Å deep: 280.10", "Ru bonded to 9 Ru, 1.2 Å deep: 279.49", "Ru bonded to 12 Ru, 3.2 Å deep: 280.20"], "structure": {"about": "In Å, with z along the outward normal. The atoms with lines are numbered, and the rest of the species and the slab's nearest atoms follow.", "cell_ang": [[14.271, 0.0, 0.0], [-7.136, 12.359, 0.0], [0.0, 0.0, 24.0]], "atoms": ["Hf1 0.00 0.00 0.00", "N2 1.73 -1.28 -0.63", "C3 0.72 2.14 2.08", "C4 -2.96 0.38 -0.59", "N5 1.02 1.59 0.76", "C6 -1.86 2.53 -0.16", "C7 0.20 -1.11 2.69", "C8 -2.61 -1.95 2.98", "C9 0.50 -3.51 -0.48", "Ru10 -1.06 0.96 -2.87", "O11 -0.55 -0.81 -1.86", "Ru12 0.55 -3.59 -3.21", "C 1.93 2.20 3.01", "C 1.92 2.43 0.01", "H 2.38 1.22 3.14", "H 2.69 2.88 2.63", "H 1.62 2.57 4.00", "H 0.31 3.15 1.96", "H -0.07 1.54 2.54", "H 1.99 2.08 -1.04", "H 1.57 3.47 -0.04", "H 2.95 2.41 0.37", "C -1.79 -2.06 1.70", "N -0.73 -1.07 1.57", "H -3.01 -0.94 3.12", "H -2.01 -2.20 3.86", "H -3.45 -2.65 2.94", "H -1.36 -3.07 1.65", "H -2.46 -1.98 0.83", "H -0.22 -0.68 3.61", "H 1.12 -0.56 2.47", "H 0.49 -2.15 2.92", "C -3.78 0.60 0.67", "N -1.73 1.18 -0.73", "H -4.25 1.58 0.69", "H -3.14 0.49 1.55", "H -4.56 -0.16 0.72", "H -2.72 -0.68 -0.71", "H -3.72 0.65 -1.41", "H -0.97 3.10 -0.40", "H -1.95 2.48 0.93", "H -2.74 3.06 -0.54", "C 1.66 -2.65 -0.06", "C 3.02 -0.75 -0.16", "H 0.76 -4.15 -1.37", "H -0.44 -2.98 -0.63", "H 0.31 -4.30 0.26", "H 2.59 -3.18 -0.29", "H 1.65 -2.54 1.03", "H 3.86 -1.35 -0.54", "H 3.06 -0.77 0.94", "H 3.17 0.28 -0.48", "Ru -3.52 -0.04 -3.21", "Ru -1.56 -1.92 -3.17", "Ru 1.26 -1.01 -2.85", "Ru 1.55 1.68 -3.18", "O 3.64 -4.21 -1.98", "O 4.66 1.15 -1.99", "O -4.57 2.89 -1.98", "O 0.56 4.65 -1.98", "Ru -2.95 2.62 -3.17", "Ru -0.52 3.43 -3.14", "Ru 1.59 -2.38 -5.21", "Ru 1.08 -5.09 -5.22", "Ru -1.00 -3.30 -5.23", "Ru -2.03 -4.40 -3.13", "Ru 0.13 -6.27 -3.13", "Ru 2.55 -5.44 -3.13", "Ru 3.60 -0.12 -3.15", "Ru -2.47 1.14 -5.23", "Ru 3.13 -2.66 -3.15", "Ru 0.02 1.98 -5.20", "Ru -5.63 1.65 -3.13", "Ru -0.45 -0.64 -5.23", "O -1.48 -5.94 -1.98", "Ru 4.10 2.68 -3.13"]}, "run_times": ["the ground state of a slab in VASP, in PBEsol and then RPBE and then r²SCAN (168 atoms): 4,985 s on 32 vCPUs (Intel Xeon).", "a core hole of a slab in VASP, in PBEsol and then RPBE and then r²SCAN, 12 runs (168 atoms): 3,921 to 10,334 s each on 32 vCPUs (AMD EPYC, Intel Xeon)."]}